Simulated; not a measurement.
{"formula": "Hf4GaGe", "space_group": "I422", "property": "electric field gradients and quadrupole couplings", "method": {"name": "r²SCAN", "program": "dft", "known_error": "In our tests on 74 crystals, 83 quadrupole couplings of various elements lay typically 10% from the measured ones, and within 25% four times in five, though small ones can be far off."}, "notes": ["The gradients are for atoms at rest. Vzz is the tensor's principal value of largest size. A coupling is the size of eQVzz/h, for the isotope's tabulated quadrupole moment Q (Stone, IAEA, INDC(NDS)-0833, 2021).", "Spin–orbit coupling is left out, which can move the gradients at and beside Hf. In our tests it moved some heavy elements' by next to nothing, and Bi's in Bi₂Se₃ by over half."], "caution": "Some of these results are doubtful; see the notes after them.", "values": {"sites": {"Hf": {"Vzz_1e21_V_per_m2": -8.76, "asymmetry": 0.2, "isotope": "177Hf", "quadrupole_coupling_size_MHz": 714, "highest_NQR_line_MHz": 152}, "Ga": {"Vzz_1e21_V_per_m2": 9.95, "asymmetry": 0.0, "Vzz_axis": "along c (towards a neighbouring Ge)", "isotope": "69Ga", "quadrupole_coupling_size_MHz": 41.1, "highest_NQR_line_MHz": 20.6}, "Ge": {"Vzz_1e21_V_per_m2": 8.98, "asymmetry": 0.0, "isotope": "73Ge", "quadrupole_coupling_size_MHz": 42.6, "highest_NQR_line_MHz": 7.1}}}, "structure": {"cell": {"a": 6.647, "c": 5.266}, "sites": [["Hf", "8j", 0.1544, 0.6544, 0.25], ["Ga", "2a", 0, 0, 0], ["Ge", "2b", 0, 0, 0.5]], "relaxed_in": "r²SCAN", "starting_structure": "a calculated one from the Open Quantum Materials Database"}, "ground_state": {"method": "r²SCAN", "program": "dft", "energy_above_hull_meV_per_atom": 0, "magnetic_order": "none"}, "notes_on_the_results": {"notes": ["By Löwdin's projections, Ga's p orbital along the axis of Vzz holds 0.68 electrons, and the two across it 1.00 each on average. These counts move charge from anions to cations, so they compare only between sites with like neighbours, and to about 0.03 electron. In our tests such counts followed large changes of a gradient, but not always those of about 10%.", "At Hf and Ge, a coarser mesh of k-points may change the gradient by up to a quarter, or by 0.04 × 10²¹ V/m² where it is small."]}, "run_times": {"this_property": ["r²SCAN single point with electric field gradients (6 atoms, 16×16×16 k-mesh): 30 s on 16 vCPUs (AMD EPYC).", "r²SCAN single point with electric field gradients (6 atoms, 12×12×12 k-mesh): 53 s on 4 vCPUs (AMD EPYC).", "r²SCAN single point (6 atoms, 768 k-points): 28 s on 4 vCPUs (AMD EPYC).", "Together these used 13 vCPU-minutes."]}}